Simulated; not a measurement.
{"formula": "ZnSe", "space_group": "Fm-3m", "property": "relaxed structure and formation energy", "method": {"name": "r²SCAN", "program": "dft", "known_error": "On compounds other than oxides and halides in our tests, it missed measured formation enthalpies by 0.06 eV per atom and volumes by 1.6% on average. Its competing phases and elements may have used any of our builds. Put on one zero, their energies agreed within 0.13 meV per atom in nine of ten, but about one magnetic run in fifty ended in another state."}, "notes": ["A learned potential took the relaxation's first steps, and DFT finished it. No distortion of lower symmetry was looked for, except any that an order of spins or orbitals brings, so the crystal may be unstable against one.", "The hull is built from a list of measured and predicted phases of these elements, in the same method. Most of those were relaxed by a learned potential and then loosely by DFT, which in a few left the potential's cell as it was.", "The states at the Fermi level are averaged over about 0.1 eV.", "The formation energy is relative to hcp Zn and trigonal Se."], "structure": {"cell": {"a": 5.316}, "sites": [["Zn", "4a", 0, 0, 0], ["Se", "4b", 0.5, 0.5, 0.5]], "relaxed_in": "r²SCAN", "before_relaxation": {"source": "a calculated one from the Materials Cloud three-dimensional crystals database, as copied in the data set Massive Atomic Diversity", "space_group": "Fm-3m", "cell": {"a": 5.272}, "sites": [["Zn", "4a", 0, 0, 0], ["Se", "4b", 0.5, 0.5, 0.5]]}}, "values": {"formation_energy_eV_per_atom": -0.532, "energy_above_hull_meV_per_atom": 319, "cohesive_energy_eV_per_atom": 2.53, "band_gap_eV": 0.0, "states_at_fermi_level_per_eV_per_atom": 0.23, "unenhanced_sommerfeld_coefficient_mJ_per_K2_per_mol_of_atoms": 0.54, "density_g_per_cm3": 6.38, "volume_Å3_per_atom": 18.78, "magnetic_order": "none", "dimensions_of_bonding": 3, "is_polar": false, "nearest_neighbours_Å": {"Zn–Se": 2.66}, "neighbours": {"Zn": "6 Se at 2.66 Å [ZnSe₆ octahedron]", "Se": "6 Zn at 2.66 Å"}, "shortest_distances_of_other_pairs_Å": {"Zn–Zn": 3.76}, "lowest_mixture_of_other_formulas": [{"formula": "ZnSe2", "space_group": "Pa-3", "share_of_atoms": 0.75, "formation_energy_eV_per_atom": -0.432, "structure_is_from": "the Materials Project"}, {"formula": "Zn", "share_of_atoms": 0.25}], "energy_above_that_mixture_meV_per_atom": -208}, "measured": ["Measured on ZnSe (F-43m): band gap 2.71 eV (298 K).", "Measured on ZnSe (cubic, F-43m): band gap 2.67 eV (300 K).", "Measured on ZnSe (zincblende, F-43m): band gap 2.82 eV (0 K).", "Measured on ZnSe (F-43m): cohesive energy 2.58 eV per atom (printed per chemical bond, four bonds per atom pair).", "Measured on ZnSe (phase not stated): cohesive energy 2.71 eV per atom (four-coordinate structure).", "Measured on ZnSe (cubic, F-43m): density 5.262 g/cm³ (single crystal, 298 K).", "Measured on ZnSe (zincblende, F-43m): density 5.27 g/cm³.", "Measured on ZnSe (F-43m): density 5.26 g/cm³ (300 K).", "Measured on ZnSe (F-43m): formation enthalpy -164.54 kJ/mol (298 K).", "Measured on ZnSe (F-43m): formation enthalpy -160 kJ/mol (298 K, thermochemical tables).", "Measured on ZnSe (F-43m): formation enthalpy -170.3 kJ/mol.", "Measured on ZnSe (F-43m): volume 22.76 Å³/atom (diffraction).", "Measured on ZnSe (F-43m): volume 22.55 Å³/atom (diffraction)."], "notes_on_the_results": {"notes": ["Through its 6 Se, Zn shares edges with 12 Zn, and corners with 6 Zn (Zn–Se–Zn 180°).", "The crystal lies 319 meV per atom above another structure of this formula, a measured one (COD 9008857) in space group F-43m. That structure has a formation energy of −0.851 eV per atom and 22.7 Å³ per atom, and is listed with 2 atoms in its primitive cell. On its own mesh of k-points, that structure's gap is 1.9 eV in r²SCAN.", "No lower state came from starting with parallel spins.", "It has no gap, as the valence and conduction bands overlap, by at least 0.65 eV."]}, "run_times": {"relaxation_and_ground_state": ["r²SCAN single point, 4 runs (2 atoms): from 3 s (11×11×11 k-mesh, spin-polarised, light settings) to 5 s (6×6×6 k-mesh, spin-polarised) on 4 vCPUs, summing to 14 s.", "r²SCAN relaxation, 2 runs (2 atoms, 4 steps): 3 s (13×13×13 k-mesh) and 7 s (18×18×18 k-mesh) on 4 vCPUs.", "r²SCAN single point with band energies, 4 runs (2 atoms, 11×11×11 k-mesh): from 3 s (bands at 182 k-points) to 11 s (bands at 573 k-points) on 4 vCPUs (Intel Xeon), summing to 23 s.", "Together these used 3.1 vCPU-minutes."]}}